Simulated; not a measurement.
{"formula": "ZrIr3", "space_group": "P6_3/mmc", "property": "plasma frequency and Fermi velocity", "method": {"name": "r²SCAN", "program": "The DFT code and BoltzTraP2 26.3.1", "known_error": "In our tests on 28 metals, its plasma frequencies missed the measured ones by 13% in the median and were mostly too high, most of all in the magnets Fe and FeSn, at 1.7 and 2.6 times the measured."}, "notes": ["BoltzTraP2 interpolated the bands from 2142 irreducible k-points. The sums over the Fermi surface are at 300 K, without spin–orbit coupling. The plasma frequency is Drude's, unscreened. All electrons are taken to have one mean free path λ, which isn't calculated. Correlations that make electrons heavier are left out."], "structure": {"cell": {"a": 5.635, "c": 4.535}, "sites": [["Zr", "2c", "1/3", "2/3", 0.25], ["Ir", "6h", 0.8385, 0.677, 0.25]], "relaxed_in": "r²SCAN", "starting_structure": "a calculated one from the Alexandria database"}, "values": {"plasma_frequency_eV": 5.36, "rms_fermi_velocity_1e5_m_per_s": 5.28, "resistivity_times_mean_free_path_1e-16_ohm_m2": 9.81, "lowest_plasma_frequency_eV": 5.21, "highest_plasma_frequency_eV": 5.64, "resistivity_times_mean_free_path_along_best_axis_1e-16_ohm_m2": 8.81, "resistivity_times_mean_free_path_along_worst_axis_1e-16_ohm_m2": 10.4}, "ground_state": {"method": "r²SCAN", "program": "dft", "energy_above_hull_meV_per_atom": 58, "magnetic_order": "none"}, "notes_on_the_results": {"notes": ["The plasma frequency is 5.21 eV in the ab plane and 5.64 along c, with a root mean square of 5.36. On their own k-mesh, these sums have 0.61 states per eV and atom at the Fermi level.", "The resistivity times λ is 10.4 × 10⁻¹⁶ Ω m² in the ab plane and 8.81 along c, with a harmonic mean of 9.81.", "The remaining notes are on the crystal's structure and ground state.", "The crystal lies 58 meV per atom above another structure of this formula, a measured one (COD 1523584) in space group Pm-3m."]}, "run_times": {"this_property": ["r²SCAN single point with band energies, 2 runs (8 atoms, 441 k-points): 10 s (bands at 60 k-points) and 14 s (bands at 152 k-points) on 4 vCPUs (Intel Xeon).", "r²SCAN single point with band energies, 8 runs (8 atoms, 441 k-points): from 6 s (bands at 320 k-points) to 21 s (bands at 1,071 k-points) on 16 vCPUs, summing to 1.7 min.", "BoltzTraP2, band interpolation and Boltzmann transport, 5 runs (8 atoms): from 8 s (8 bands, 60 irreducible k-points) to 42 s (9 bands, 2,142 irreducible k-points) on 4 vCPUs (AMD EPYC), summing to 85 s.", "Together these used 34 vCPU-minutes."]}}